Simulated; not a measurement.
{"formula": "PbSeCl", "space_group": "C2/m", "property": "spin–orbit splittings at the band edges", "method": {"name": "r²SCAN with spin–orbit coupling", "program": "dft", "known_error": "In our tests on 11 semiconductors with no atom heavier than tellurium, r²SCAN's split-off energies were typically 5% under the measured ones (in Carrier and Wei, arXiv:cond-mat/0403409), while its gaps are usually too narrow, and its spin splittings have had only one test against measurement (Sakano et al., arXiv:1205.3005)."}, "notes": ["The bands, and so the gap, were made self-consistent with spin–orbit coupling, with no atom moved.", "The crystal has an inversion, which with time reversal keeps every level twofold, so no band's spins are split.", "Coordinates of k are in the reciprocal axes of the conventional cell.", "The remaining notes are on the crystal's structure and ground state.", "Without spin–orbit coupling, the gap in r²SCAN+rVV10 of a compound of Pb, Bi or Po can be far wider than the real one, as it is in PbTe and Bi₂Te₃.", "With spin–orbit coupling a gap in r²SCAN+rVV10 is usually too narrow, so it needn't be nearer the real one than the gap without."], "structure": {"cell": {"a": 9.793, "b": 4.428, "c": 8.201, "beta": 95.5}, "sites": [["Pb", "4i", 0.1689, 0, 0.2351], ["Se", "4i", 0.3863, 0, 0.5326], ["Cl", "4i", 0.1335, 0, 0.8476]], "relaxed_in": "r²SCAN+rVV10", "starting_structure": "a calculated one from the Alexandria database"}, "values": {"r²SCAN_gap_without_the_coupling_eV": 1.32, "r²SCAN_gap_with_the_coupling_eV": 1.07, "valence_top_at": "zone-boundary point k = (1, 0, −0.5)", "conduction_bottom_at": "near k = (0.94, 0, 0.36)", "valence_spin_splitting_meV": 0, "valence_spin_splitting_coefficient_α_eV_Å": 0, "conduction_spin_splitting_meV": 0, "conduction_spin_splitting_coefficient_α_eV_Å": 0}, "ground_state": {"method": "r²SCAN+rVV10", "program": "dft", "energy_above_hull_meV_per_atom": 57, "magnetic_order": "none"}, "notes_on_the_results": {"notes": ["Without the coupling, neither edge is a threefold level that lies clear of the other bands, so no split-off energy is given."]}, "run_times": {"this_property": ["r²SCAN single point, 2 runs (6 atoms): 8 s (64 k-points) and 28 s (240 k-points) on 4 vCPUs (Intel Xeon).", "r²SCAN single point with band energies, 3 runs (6 atoms, 64 k-points): from 15 s (bands at 108 k-points) to 20 s (bands at 37 k-points) on 4 vCPUs (Intel Xeon), summing to 50 s.", "r²SCAN+SOC single point with band energies (6 atoms, 64 k-points, with a search for the band edges over many further k-points): 13 s on 16 vCPUs (Intel Xeon).", "Together these used 9.2 vCPU-minutes."]}}